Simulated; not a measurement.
{"formula": "Sc6Ga2Sn", "space_group": "Immm", "property": "orbital make-up of the electronic states", "method": {"name": "r²SCAN, with Löwdin's projections of the states", "program": "our DFT code", "known_error": "In our tests on 61 crystals, our DFT code and VASP agreed within 0.05 eV on a centre and 1 point on a share nine times in ten, but another choice of orbitals often changes a share by 10 to 60% of itself, and typically moves a centre by 0.1 eV, or by 0.3 for an early metal's d and 0.7 for a metal's p."}, "notes": ["Our DFT code projects the states on free atoms' orbitals, made orthogonal by Löwdin's method, and our own script averages over energy, so counts and shares are approximate.", "A shell's centre is the mean energy of the middle 80% of its filled states, over all its element's atoms, and its marks are the means around their 10% and 90% points. Its count includes its share of the bonds, so a formally empty shell has one too.", "Energies are from the Fermi level, and states are counted down to −17 eV. A shell may have gaps between its marks, so its centre is a mean and needn't be a level. Weight in a distant band can pull a mark far out, and the centre too.", "Densities of states are of both spins, and are converged to about 5%, except beside narrow peaks and in dips. Those at the Fermi level are averaged over about 0.1 eV, so beside a steep edge they take in its tail.", "The rest of the states lies in shells that aren't named, such as most elements' outer s, or in no orbital, as between the atoms. Most metals' empty p shells aren't projected on, so their neighbours' counts and shares take in part of that weight.", "The d shell of Sc is wide enough to take in part of the neighbours' states, so its weight in the filled states and at the Fermi level can be too high.", "These states are calculated without spin–orbit coupling, which would split Sn 5p."], "caution": "The crystal's structure or ground state is in some doubt; see the notes after the results.", "structure": {"cell": {"a": 8.89, "b": 8.932, "c": 10.025}, "sites": [["Sc", "8l", 0, 0.2025, 0.1792], ["Sc", "8m", 0.2961, 0, 0.2441], ["Sc", "8n", 0.3109, 0.282, 0], ["Ga", "4e", 0.1515, 0, 0], ["Ga", "4i", 0, 0, 0.3771], ["Sn", "2b", 0, 0.5, 0.5], ["Sn", "2d", 0.5, 0, 0.5]], "relaxed_in": "r²SCAN", "starting_structure": "a calculated one from the Alexandria database"}, "values": {"filled_shells": {"Sc 3d": {"electrons_per_atom": 1.8, "centre_eV": -1.23, "lower_mark_eV": -4.1, "upper_mark_eV": -0.2}, "Ga 4s": {"electrons_per_atom": 1.2, "centre_eV": -6.55, "lower_mark_eV": -8.3, "upper_mark_eV": -3.4}, "Ga 4p": {"electrons_per_atom": 2.8, "centre_eV": -2.09, "lower_mark_eV": -5.2, "upper_mark_eV": -0.7}, "Sn 5s": {"electrons_per_atom": 1.4, "centre_eV": -7.88, "lower_mark_eV": -8.7, "upper_mark_eV": -4.9}, "Sn 5p": {"electrons_per_atom": 3.4, "centre_eV": -2.62, "lower_mark_eV": -4.2, "upper_mark_eV": -1.3}}, "states_at_the_fermi_level_per_eV_per_atom": 0.84, "mean_states_per_eV_per_atom_in_ranges_from_the_fermi_level": {"−1.5 to 0 eV": 0.81, "−0.3 to 0 eV": 0.76, "0 to 0.3 eV": 0.77, "0 to 1.5 eV": 1.07}, "shares_at_the_fermi_level_percent": {"Sc 3d": 85, "Ga 4p": 5, "Sn 5p": 1, "the rest": 8}, "states_at_the_fermi_level_per_eV_per_atom_of_its_element": {"Sc 3d": 1.07, "Ga 4s": 0.008, "Ga 4p": 0.19, "Sn 5s": 0.006, "Sn 5p": 0.086}}, "ground_state": {"method": "r²SCAN", "program": "our DFT code", "energy_above_hull_meV_per_atom": 42, "magnetic_order": "ferromagnetic"}, "notes_on_the_results": {"notes": ["Within 1.5 eV of the Fermi level the density of states, per eV and atom and averaged over about 0.1 eV, is highest (1.31) at +0.75 eV. Within 1.5 eV of the Fermi level it is lowest (0.66) at −0.25 eV.", "The remaining notes are on the crystal's structure and ground state.", "DFT often gives a metal weak moments that the real one lacks, so this one's may not be real."]}, "run_times": {"this_property": ["Our DFT code, r²SCAN single point with density of states (18 atoms, 6×6×6 k-mesh, 11×11×11 k-mesh for the density of states, spin-polarised): 5.7 min on 16 vCPUs (Intel Xeon)."]}}